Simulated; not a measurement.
{"formula": "LiAlSi", "space_group": "F-43m", "property": "spin–orbit splittings at the band edges", "method": {"name": "r²SCAN with spin–orbit coupling", "program": "dft", "known_error": "In our tests on 11 semiconductors with no atom heavier than tellurium, r²SCAN's split-off energies were typically 5% under the measured ones (in Carrier and Wei, arXiv:cond-mat/0403409), while its gaps are usually too narrow, and its spin splittings have had only one test against measurement (Sakano et al., arXiv:1205.3005)."}, "notes": ["The bands, and so the gap, were made self-consistent with spin–orbit coupling, with no atom moved."], "caution": "The crystal's structure or ground state is in some doubt; see the notes after the results.", "structure": {"cell": {"a": 5.918}, "sites": [["Li", "4a", 0, 0, 0], ["Al", "4b", 0.5, 0.5, 0.5], ["Si", "4c", 0.25, 0.25, 0.25]], "relaxed_in": "r²SCAN", "starting_structure": "a measured one from the Crystallography Open Database"}, "values": {"r²SCAN_gap_without_the_coupling_eV": 0.31, "r²SCAN_gap_with_the_coupling_eV": 0.3, "valence_top_at": "Γ", "conduction_bottom_at": "X", "valence_split_off_energy_eV": 0.037, "valence_spin_splitting_meV": 0, "conduction_spin_splitting_meV": 0, "conduction_spin_splitting_coefficient_α_eV_Å": "under 0.05"}, "ground_state": {"method": "r²SCAN", "program": "dft", "energy_above_hull_meV_per_atom": 0, "magnetic_order": "none"}, "notes_on_the_results": {"notes": ["Without the coupling, the valence edge at Γ is a threefold level. With it, the edge there is fourfold, counting spins, and a twofold level lies 37 meV lower, which is the split-off energy.", "Without the coupling, the conduction edge isn't a threefold level that lies clear of the other bands, so it gets no split-off energy.", "Spins at the valence edge: the band's two branches lie within 1 meV of each other. At Γ the level is fourfold, or nearly, so no one linear coefficient describes it.", "Spins at the conduction edge: the band's two branches lie within 1 meV of each other. Near X they have no splitting that is linear in k, or one with a coefficient under 0.05 eV Å.", "The remaining notes are on the crystal's structure and ground state.", "In r²SCAN, a gap as narrow as this crystal's is often half the real one, or less."]}, "run_times": {"this_property": ["r²SCAN+SOC single point with band energies (3 atoms, 7×7×7 k-mesh, with a search for the band edges over many further k-points): 7 s on 4 vCPUs (AMD EPYC)."]}}